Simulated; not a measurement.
{"formula": "Ca2Au15Sb2", "space_group": "R-3m", "property": "orbital make-up of the electronic states", "method": {"name": "r²SCAN, with Löwdin's projections of the states", "program": "our DFT code", "known_error": "In our tests on 61 crystals, our DFT code and VASP agreed within 0.05 eV on a centre and 1 point on a share nine times in ten, but another choice of orbitals often changes a share by 10 to 60% of itself, and typically moves a centre by 0.1 eV, or by 0.3 for an early metal's d and 0.7 for a metal's p."}, "notes": ["Our DFT code projects the states on free atoms' orbitals, made orthogonal by Löwdin's method, and our own script averages over energy, so counts and shares are approximate.", "A shell's centre is the mean energy of the middle 80% of its filled states, over all its element's atoms, and its marks are the means around their 10% and 90% points. Its count includes its share of the bonds, so a formally empty shell has one too.", "Energies are from the Fermi level, and states are counted down to −12 eV, or −17 for Sb 5s and Sb 5p. A shell may have gaps between its marks, so its centre is a mean and needn't be a level. Weight in a distant band can pull a mark far out, and the centre too.", "Densities of states are of both spins, and are converged to about 5%, except beside narrow peaks and in dips. Those at the Fermi level are averaged over about 0.1 eV, so beside a steep edge they take in its tail.", "The empty d shell of Ca is projected on for the shares, and not for the counts.", "The d shell of Ca is wide enough to take in part of the neighbours' states, so its weight at the Fermi level can be too high.", "These states are calculated without spin–orbit coupling, which would split Au 5d and Sb 5p."], "caution": "Some of these results are doubtful; see the notes after them.", "structure": {"cell": {"a": 9.809, "c": 13.915}, "sites": [["Ca", "6c", 0, 0, 0.3592], ["Au", "9d", 0.5, 0, 0.5], ["Au", "18f", 0.345, 0, 0], ["Au", "18h", 0.1617, 0.8383, 0.5051], ["Sb", "6c", 0, 0, 0.105]], "relaxed_in": "r²SCAN", "starting_structure": "a calculated one from the Alexandria database"}, "values": {"filled_shells": {"Au 5d": {"electrons_per_atom": 9.8, "centre_eV": -4.48, "lower_mark_eV": -6.3, "upper_mark_eV": -2.6}, "Sb 5s": {"electrons_per_atom": 1.9, "centre_eV": -9.47, "lower_mark_eV": -11.4, "upper_mark_eV": -3.0}, "Sb 5p": {"electrons_per_atom": 3.5, "centre_eV": -3.61, "lower_mark_eV": -7.0, "upper_mark_eV": -0.6}}, "states_at_the_fermi_level_per_eV_per_atom": 0.29, "mean_states_per_eV_per_atom_in_ranges_from_the_fermi_level": {"−1.5 to 0 eV": 0.31, "−0.3 to 0 eV": 0.28, "0 to 0.3 eV": 0.3, "0 to 1.5 eV": 0.36}, "shares_at_the_fermi_level_percent": {"Au 5d": 23, "Sb 5p": 19, "Ca 3d": 8, "Sb 5s": 2, "the rest": 48}, "states_at_the_fermi_level_per_eV_per_atom_of_its_element": {"Ca 3d": 0.22, "Au 5d": 0.082, "Sb 5s": 0.059, "Sb 5p": 0.52}}, "ground_state": {"method": "r²SCAN", "program": "our DFT code", "energy_above_hull_meV_per_atom": 40, "magnetic_order": "none"}, "notes_on_the_results": {"notes": ["Within 1.5 eV of the Fermi level the density of states, per eV and atom and averaged over about 0.1 eV, is highest (0.44) at +0.95 eV. Within 1.5 eV of the Fermi level it is lowest (0.26) at −0.20 eV.", "The rest of the states lies in shells that aren't named, such as most elements' outer s, or in no orbital, as between the atoms. At the Fermi level it is so large that the named shells are a poor description. Most metals' empty p shells aren't projected on, so their neighbours' counts and shares take in part of that weight."]}, "run_times": {"this_property": ["Our DFT code, r²SCAN single point with density of states, 2 runs (19 atoms, 5×5×5 k-mesh, 9×9×9 k-mesh for the density of states): 65 to 77 s each on 16 vCPUs (Intel Xeon).", "Of these, the runs added for the analysis of the shells (methods run: r²SCAN) used 21 vCPU-minutes.", "Of these, the runs added for the analysis of the Fermi level (methods run: r²SCAN) used 17 vCPU-minutes.", "A calculation may also rest on runs that weren't added for it."]}}